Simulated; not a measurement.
{"formula": "Ti4Zn5Ga2", "space_group": "P2/m", "property": "magnetic ground state among collinear orders", "method": {"name": "r²SCAN", "program": "dft", "known_error": "On metals with no moment on V to Ni or in an f shell in our tests, it told rightly whether a magnet has a net moment or is an antiferromagnet in 4 of 7, gave moments to 7 of 18 that have no magnetic order, and made weak magnets' moments several times too large. Its competing phases and elements may have used any of our builds. Put on one zero, their energies agreed within 0.13 meV per atom in nine of ten, but about one magnetic run in fifty ended in another state."}, "notes": ["The moments are spins alone, and a site's is that within a sphere whose radius is about 0.4 of its atom's shortest bond.", "A label such as Ti1 counts that element's sites, in the structure's order.", "r²SCAN can give a metal moments that are too large, or that the real one lacks, and can choose the wrong order."], "caution": "Some of these results are doubtful; see the notes after them.", "structure": {"cell": {"a": 6.744, "b": 2.861, "c": 8.814, "beta": 93.83}, "sites": [["Ti", "2m", 0.206, 0, 0.5534], ["Ti", "2m", 0.354, 0, 0.1036], ["Zn", "1b", 0, 0.5, 0], ["Zn", "2n", 0.0695, 0.5, 0.2889], ["Zn", "2n", 0.2943, 0.5, 0.8312], ["Ga", "2n", 0.443, 0.5, 0.3625]], "relaxed_in": "r²SCAN", "starting_structure": "a calculated one from the Alexandria database"}, "values": {"magnetic_order": "ferromagnetic", "kind_of_order_is_decided_in_this_method": false, "net_moment_μB_per_formula_unit": 1.0, "magnetisation_T": 0.069, "site_moments_μB": {"Ti1": -0.37, "Ti2": 0.75}, "spin_polarisation_at_fermi_level_percent": -8, "list_of_orders": [{"order": "parallel spins", "energy_meV_per_magnetic_atom": 0}, {"order": "spins opposed in none of the Ti2–Ti2 pairs at 2.77 Å, none at 2.86 Å, none of the Ti1–Ti1 pairs at 2.87 Å, all of the Ti1–Ti2 pairs at 4.09 Å and all of the Ti1–Ti1 pairs at 4.14 Å", "energy_meV_per_magnetic_atom": 4.6}, {"order": "spins opposed in none of the Ti2–Ti2 pairs at 2.77 Å, none at 2.86 Å, 1/3 of the Ti1–Ti1 pairs at 2.87 Å, all of the Ti1–Ti2 pairs at 4.09 Å and none of the Ti1–Ti1 pairs at 4.14 Å", "energy_meV_per_magnetic_atom": 8.3}, {"order": "spins opposed in all of the Ti2–Ti2 pairs at 2.77 Å, none at 2.86 Å, 1/3 of the Ti1–Ti1 pairs at 2.87 Å, all of the Ti1–Ti2 pairs at 4.09 Å and none of the Ti1–Ti1 pairs at 4.14 Å", "energy_meV_per_magnetic_atom": 42}]}, "ground_state": {"method": "r²SCAN", "program": "dft", "energy_above_hull_meV_per_atom": 109}, "notes_on_the_results": {"notes": ["By their coarse meshes of k-points, the list's energies can be several meV off.", "The polarisation is averaged over about 0.1 eV, and is negative since it favours the minority spin.", "The magnetic order is undecided, since the lowest states are too close to rank with confidence. One of them has opposed spins and no net moment, and the values are for another. The opposed moments on Ti are too small to count in the order's name, and over 0.5 μB they would make it ferrimagnetic.", "This is the lowest state found from 37 collinear starts. The list's distances and energies, per magnetic atom, are from rougher runs with fewer k-points, on the structure relaxed from parallel spins. With the two compared states relaxed and with the full k-points, the best other state lies 1.4 meV per magnetic atom higher. The list leaves out further states, from +8.6 up. The atoms that count as magnetic here are half of the Ti."]}}